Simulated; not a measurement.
{"formula": "Ho2RhSi3", "space_group": "P6_3/mmc", "property": "electric field gradients and quadrupole couplings", "method": {"name": "r²SCAN", "program": "our DFT code", "known_error": "In our tests on 74 crystals, 83 quadrupole couplings of various elements lay typically 10% from the measured ones, and within 25% four times in five, though small ones can be far off."}, "notes": ["The gradients are for atoms at rest. Vzz is the tensor's principal value of largest size. A site's number counts its element's sites in the structure's order.", "In our tests on five metals of lanthanides with 4f in the core, each relaxed in both codes, our DFT code's and VASP's gradients at atoms other than the lanthanide and Pt differed by up to a quarter, and small ones and their asymmetries by more.", "The remaining notes are on the crystal's structure and ground state.", "A measured crystal that otherwise matches it is reported with a distortion to a lower symmetry, which the calculated one lacks.", "The crystal's relaxation began in space group P-62c with 24 atoms in the primitive cell, and ended within 0.03 Å of the higher symmetry of space group P6_3/mmc.", "Ho is calculated as trivalent, with its 4f electrons held in the core, so their moment and levels are left out. Its PAW file is pslibrary's, regenerated with an added f projector that was set by agreement with VASP."], "caution": "Some of these results are doubtful; see the notes after them.", "values": {"sites": {"Ho1": {"Vzz_1e21_V_per_m2": null}, "Ho2": {"Vzz_1e21_V_per_m2": null}, "Rh": {"Vzz_1e21_V_per_m2": 10.2, "asymmetry": 0.0, "Vzz_axis": "along c"}, "Si": {"Vzz_1e21_V_per_m2": -1.95, "asymmetry": 0.37}}}, "structure": {"cell": {"a": 8.115, "c": 7.847}, "sites": [["Ho", "2b", 0, 0, 0.25], ["Ho", "6h", 0.4921, 0.9842, 0.25], ["Rh", "4f", "1/3", "2/3", 0.5311], ["Si", "12k", 0.167, 0.334, 0.5003]], "relaxed_in": "r²SCAN", "starting_structure": "a measured one from the Crystallography Open Database"}, "ground_state": {"method": "r²SCAN", "program": "our DFT code", "energy_above_hull_meV_per_atom": 0, "magnetic_order_without_4f_moments": "none"}, "notes_on_the_results": {"notes": ["In 10²¹ V/m², Vzz comes out as +1.56 (asymmetry 0.00) at Ho1 and +12.0 (asymmetry 0.30) at Ho2. That isn't given as a value, since the 4f electrons are frozen as a round shell, which leaves out their own gradient.", "By Löwdin's projections, Rh's d orbitals hold 8.46 electrons, and dxy + dx²−y² − (dxz + dyz)/2 − dz² is −0.10, with z along the axis of Vzz. These counts move charge from anions to cations, so they compare only between sites with like neighbours, and to about 0.03 electron. A positive imbalance makes Vzz more positive, but uneven p orbitals, which aren't counted, often outweigh it.", "At Si, a coarser mesh of k-points may change the gradient by up to a quarter, or by 0.04 × 10²¹ V/m² where it is small."]}, "run_times": {"this_property": ["Our DFT code, r²SCAN single point with electric field gradients, 2 runs (24 atoms): 12 s (252 k-points) and 17 s (8×8×8 k-mesh) on 16 vCPUs (AMD EPYC).", "Our DFT code, r²SCAN single point (24 atoms, 252 k-points): 32 s on 16 vCPUs (AMD EPYC).", "Together these used 16 vCPU-minutes."]}}